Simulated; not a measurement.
{"formula": "Li3BaReN3", "space_group": "R-3", "property": "refractive index and optical absorption", "method": {"name": "r²SCAN by independent particles, moved to HSE06's gap, without excitons, local fields, phonons or spin–orbit coupling", "program": "dft", "known_error": "In our tests on 54 crystals with direct gaps over 1.2 eV, it missed the refractive index measured below the gap by 3% on average, while Abbe numbers were about a quarter too high, and absorption near the edge was often only half the measured."}, "notes": ["If p, d or f levels of Re form a band edge, spin–orbit coupling mixes them, which can brighten a weak or forbidden transition, though not one that parity forbids.", "The onsets share the error of HSE06's gap. In our tests on 150 semiconductors to which it gave 1 to 4 eV, HSE06 missed the measured gap by 0.3 eV on average, and was up to about 1 eV too narrow in ionic ones.", "Coordinates of k are in the reciprocal axes of the conventional cell."], "values": {"refractive_index_at_long_wavelengths": 2.97, "electronic_permittivity": 8.84, "refractive_index_at_589_nm": 2.74, "refractive_index_at_589_nm_by_polarisation": {"across c": 2.57, "along c": 3.1}, "birefringence_at_long_wavelengths": 0.259, "birefringence_at_589_nm": 0.526, "abbe_number": null, "onset_of_direct_absorption_at_1_per_μm_eV": 1.58, "onset_above_band_gap_eV": 0.12, "onset_of_direct_absorption_at_10_per_μm_eV": 1.58, "direct_absorption_at_589_nm_per_μm": 23, "efficiency_of_an_ideal_solar_cell_0.5_μm_thick_by_direct_absorption_percent": 27.9}, "structure": {"cell": {"a": 5.944, "c": 20.139}, "sites": [["Li", "18f", 0.0255, 0.3943, 0.3675], ["Ba", "6c", 0, 0, 0.1634], ["Re", "6c", 0, 0, 0.4372], ["N", "18f", 0.0049, 0.2955, 0.5971]], "relaxed_in": "r²SCAN", "starting_structure": "a guess, made by putting other elements into a structure that a learned potential had relaxed, and scaling its cell"}, "ground_state": {"method": "r²SCAN", "program": "dft", "energy_above_hull_meV_per_atom": 0, "magnetic_order": "none"}, "notes_on_the_results": {"notes": ["Every transition is moved up by 0.45 eV, which makes the least direct gap 1.58 eV, as in HSE06. The band gap in HSE06 is 1.46 eV, and without phonons nothing is absorbed between the two.", "The transition across r²SCAN's least direct gap, at the zone-boundary point k = (0.5, 0, 0.5), is weak: its Kane energy 2|p|²/m is 0.60 eV, as a mean over polarisations (0.89 across c and 0.02 along c). The first transition at that point whose mean Kane energy is 1 eV or more lies 2.03 eV higher. But absorption is strong just above that gap, so the transition across the least direct gap doesn't describe the edge.", "Up to 9 eV, the mean ε₂, smoothed by 0.1 eV, has 5 peaks, of which the lowest in energy and the most prominent are 9.3 at 1.7 eV, 5.5 at 2.8 eV, 7.4 at 5.3 eV and 7.7 at 7.5 eV.", "Light of 589 nm lies above the direct gap, so the index there is the real part of a complex one, which we haven't tested and which can change fast with the wavelength. The mean index doesn't rise from 656 nm to 486, where it is 3.07 and 2.76, so it has no Abbe number.", "Sunlight (AM1.5G) offers 30.5 mA/cm² above the band gap of 1.46 eV, of which a film 500 nm thick on a mirror, with no reflection at its front, absorbs 26.2 by direct transitions. With only the radiative loss of a perfect absorber with that gap, a film's efficiency would be 27.9%.", "Spin–orbit coupling, which is left out, narrows the band gap by 0.07 eV, but hardly changes the least direct one.", "The remaining notes are on the crystal's structure and ground state.", "At its size, the gap in r²SCAN is typically 20 to 40% too narrow, by our tests, and can be under half the real one."]}, "run_times": {"this_property": ["HSE06 single point with band energies (16 atoms, 81 k-points, bands at 3 k-points): 31 s on 16 vCPUs (Intel Xeon).", "r²SCAN single point with independent-particle optics (16 atoms, 98 k-points, 115 bands, k·p interpolation between the k-points): 72 s on 4 vCPUs (Intel Xeon).", "r²SCAN single point with independent-particle optics (16 atoms, 98 k-points, 1 k-point for the optics, 41 empty bands): 20 s on 4 vCPUs (Intel Xeon).", "Together these used 14 vCPU-minutes."]}}